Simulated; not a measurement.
{"formula": "NaTiO(AsO4)", "space_group": "P2_1/c", "property": "phonon spectrum", "method": {"name": "harmonic phonons by finite displacements in r²SCAN", "program": "The DFT code for the forces and phonopy 4.13 for the interpolation, with our own scripts for the force constants and sums", "known_error": "In our tests of r²SCAN on insulators without moments, the highest optical frequency at Γ, without any longitudinal shift, was typically 1.3% from the measured one (91 crystals) and the entropy at 298 K 1.2% (62), with nine in ten within about 6 and 4%, but one soft polar mode was 30% too low."}, "notes": ["The force constants are from frozen waves at 8 distinct wavevectors, on a superlattice that is at least 13 Å across.", "The LO–TO splitting is from Born charges and ε∞ found by perturbation theory with r²SCAN.", "The sums over the modes are given whether or not the crystal survives to each temperature, and leave out anharmonicity and thermal expansion.", "An instability between the calculated wavevectors could be missed, as could a weak one to a uniform strain.", "The Debye temperature is that of a Debye spectrum with the same mean frequency, and can lie far from the usual one, which rests on the sound waves.", "The dispersion's lines are in the reciprocal axes of the conventional cell, and run from Γ up to the wave that doubles the primitive cell. A point with * is interpolated, which is least sure for the lowest branches, and can make a real mode imaginary. At ζ = 0 the longitudinal modes have their shift for that direction. Only the lowest and the highest modes are listed, and … stands for the rest.", "Wavevectors q are in the reciprocal axes of the conventional cell.", "The remaining notes are on the crystal's structure and ground state.", "In a wide-gap oxide of Ti, V, Nb, Ta, Mo or W, the gap in r²SCAN is typically 0 to 15% below the measured edge of absorption, by our tests."], "structure": {"cell": {"a": 6.716, "b": 8.779, "c": 7.192, "beta": 114.54}, "sites": [["Na", "4e", 0.2474, 0.075, 0.2367], ["Ti", "4e", 0.2523, 0.7434, 0.9829], ["As", "4e", 0.2495, 0.0678, 0.7486], ["O", "4e", 0.0563, 0.1827, 0.5813], ["O", "4e", 0.1507, 0.5408, 0.3858], ["O", "4e", 0.2502, 0.6856, 0.7511], ["O", "4e", 0.3562, 0.5381, 0.1162], ["O", "4e", 0.4355, 0.1878, 0.913]], "relaxed_in": "r²SCAN", "starting_structure": "a calculated one from the Materials Project"}, "values": {"has_imaginary_modes": false, "highest_frequency_cm-1": 956, "optical_frequencies_at_gamma_cm-1": [77, 78, 93, 100, 104, 108, 119, 132, 132, 137, 141, 142, 143, 147, 148, 149, 173, 178, 183, 187, 188, 189, 204, 212, 213, 214, 214, 222, 229, 230, 234, 236, 236, 247, 249, 255, 258, 265, 272, 275, 279, 283, 287, 293, 307, 312, 314, 321, 326, 327, 348, 357, 367, 368, 384, 388, 397, 416, 419, 432, 438, 443, 447, 455, 458, 458, 470, 471, 471, 484, 489, 502, 521, 601, 602, 768, 775, 786, 786, 795, 797, 800, 806, 806, 809, 819, 857, 870, 876, 887, 924, 940, 950], "frequencies_at_zone_boundary_cm-1": {"q = (0, 1/2, 0)": [55, 55, 65, 65, 96, 96, 105, 105, 109, 109, 129, 129, 138, 138, 157, 157, 160, 160, 168, 168, 175, 175, 180, 180, 187, 187, 193, 193, 206, 206, 213, 213, 230, 230, 239, 239, 249, 249, 264, 264, 278, 278, 287, 287, 296, 296, 300, 300, 313, 313, 332, 332, 341, 341, 366, 366, 386, 386, 400, 400, 424, 424, 443, 443, 448, 448, 449, 449, 466, 466, 479, 479, 495, 495, 522, 522, 601, 601, 776, 776, 790, 790, 797, 797, 808, 808, 813, 813, 860, 860, 881, 881, 918, 918, 945, 945], "q = (1/2, 1/2, 0)": [66, 66, 84, 84, 100, 100, 104, 104, 116, 116, 127, 127, 142, 142, 152, 152, 160, 160, 172, 172, 177, 177, 180, 180, 185, 185, 199, 199, 207, 207, 219, 219, 225, 225, 233, 233, 242, 242, 245, 245, 263, 263, 276, 276, 297, 297, 302, 302, 310, 310, 334, 334, 347, 347, 370, 370, 376, 376, 397, 397, 425, 425, 427, 427, 447, 447, 458, 458, 464, 464, 484, 484, 489, 489, 533, 533, 602, 602, 774, 774, 788, 788, 793, 793, 804, 804, 813, 813, 865, 865, 878, 878, 912, 912, 950, 950], "q = (0, 0, 1/2)": [71, 71, 91, 91, 96, 96, 113, 113, 123, 123, 125, 125, 135, 135, 148, 148, 160, 160, 169, 169, 181, 181, 189, 189, 196, 196, 201, 201, 213, 213, 222, 222, 237, 237, 244, 244, 257, 257, 266, 266, 270, 270, 288, 288, 294, 294, 307, 307, 321, 321, 330, 330, 342, 342, 363, 363, 384, 384, 407, 407, 418, 418, 424, 424, 440, 440, 450, 450, 458, 458, 468, 468, 489, 489, 499, 499, 748, 748, 767, 767, 778, 778, 790, 790, 800, 800, 809, 809, 865, 865, 877, 877, 935, 935, 947, 947], "q = (1/2, 0, 0)": [72, 77, 82, 93, 100, 104, 107, 110, 110, 111, 124, 133, 144, 144, 148, 155, 155, 158, 162, 169, 172, 179, 179, 183, 184, 187, 197, 198, 201, 202, 210, 218, 229, 232, 234, 246, 251, 256, 257, 257, 265, 276, 277, 285, 287, 292, 296, 301, 308, 316, 331, 334, 344, 349, 365, 366, 374, 386, 399, 411, 419, 422, 425, 427, 433, 439, 446, 456, 466, 478, 483, 486, 504, 505, 507, 535, 602, 603, 777, 780, 785, 788, 793, 796, 799, 801, 805, 821, 866, 870, 872, 876, 919, 928, 940, 947], "q = (1/2, 0, 1/2)": [78, 78, 91, 91, 100, 100, 106, 106, 116, 116, 135, 135, 140, 140, 152, 152, 154, 154, 164, 164, 182, 182, 184, 184, 195, 195, 202, 202, 206, 206, 215, 215, 223, 223, 252, 252, 256, 256, 260, 260, 279, 279, 289, 289, 294, 294, 307, 307, 320, 320, 333, 333, 351, 351, 364, 364, 385, 385, 389, 389, 413, 413, 418, 418, 441, 441, 446, 446, 461, 461, 485, 485, 487, 487, 509, 509, 748, 748, 758, 758, 783, 783, 791, 791, 800, 800, 818, 818, 864, 864, 873, 873, 930, 930, 941, 941], "q = (1/2, 1/2, 1/2)": [83, 83, 92, 92, 92, 92, 101, 101, 113, 113, 127, 127, 140, 140, 162, 162, 163, 163, 168, 168, 168, 168, 184, 184, 189, 189, 196, 196, 213, 213, 220, 220, 234, 234, 249, 249, 263, 263, 271, 271, 277, 277, 284, 284, 296, 296, 300, 300, 309, 309, 334, 334, 361, 361, 361, 361, 375, 375, 389, 389, 405, 405, 414, 414, 447, 447, 450, 450, 460, 460, 478, 478, 497, 497, 513, 513, 747, 747, 765, 765, 777, 777, 787, 787, 802, 802, 816, 816, 866, 866, 869, 869, 917, 917, 952, 952], "q = (0, 1/2, 1/2)": [89, 89, 97, 97, 111, 111, 113, 113, 126, 126, 129, 129, 140, 140, 141, 141, 162, 162, 166, 166, 182, 182, 183, 183, 187, 187, 189, 189, 214, 214, 214, 214, 234, 234, 240, 240, 267, 267, 268, 268, 278, 278, 281, 281, 296, 296, 297, 297, 321, 321, 328, 328, 343, 343, 362, 362, 381, 381, 411, 411, 413, 413, 426, 426, 440, 440, 451, 451, 460, 460, 468, 468, 496, 496, 498, 498, 751, 751, 757, 757, 786, 786, 787, 787, 802, 802, 806, 806, 870, 870, 873, 873, 938, 938, 940, 940]}, "dispersion_cm-1": {"(ζ, 0, 0)": {"ζ = 0": [0, 0, 0, 77, 78, 93, 100, 104, 108, 119, 132, 132, 137, 141, 142, 143, 147, "…", 887, 917, 928, 940, 950], "ζ = 1/4*": [44, 51, 80, 92, 93, 102, 106, 108, 110, 118, 125, 125, 129, 131, 143, "…", 884, 918, 928, 941, 949], "ζ = 1/2": [72, 77, 82, 93, 100, 105, 107, 110, 110, 111, 124, 133, 144, 144, 148, "…", 876, 919, 928, 940, 947]}, "(0, ζ, 0)": {"ζ = 0": [0, 0, 0, 77, 78, 93, 100, 104, 108, 119, 132, 132, 137, 141, 142, 143, 147, "…", 887, 910, 924, 941, 950], "ζ = 1/4*": [27, 36, 69, 76, 82, 83, 102, 105, 108, 111, 117, 136, 138, 143, 146, "…", 885, 913, 923, 942, 949], "ζ = 1/2": [55, 55, 65, 65, 96, 96, 105, 105, 109, 109, 129, 129, 138, 138, 157, 157, 160, 160, 168, 168, 175, 175, 180, 180, 187, 187, 193, 193, 206, 206, "…", 813, 813, 860, 860, 881, 881, 918, 918, 945, 945]}, "(0, 0, ζ)": {"ζ = 0": [0, 0, 0, 77, 78, 93, 100, 108, 110, 119, 132, 132, 137, 141, 142, 143, 147, "…", 887, 921, 936, 940, 950], "ζ = 1/4*": [40, 49, 77, 85, 92, 92, 105, 109, 112, 120, 122, 133, 139, 140, 147, "…", 883, 923, 939, 944, 951], "ζ = 1/2": [71, 71, 91, 91, 96, 96, 113, 113, 123, 123, 125, 125, 135, 135, 148, 148, 160, 160, 169, 169, 181, 181, 189, 189, 196, 196, 201, 201, 213, 213, "…", 809, 809, 865, 865, 877, 877, 935, 935, 947, 947]}}, "density_of_states": {"bin_width_cm-1": 50, "percent_of_modes": [0, 5, 10, 12, 10, 11, 7, 6, 8, 8, 2, 0, 1, 1, 1, 7, 4, 4, 3, 1]}, "mean_frequency_cm-1": 388, "mean_frequency_by_element_cm-1": {"Na": 171, "Ti": 315, "As": 333, "O": 457}, "debye_temperature_of_the_mean_frequency_K": 744, "widest_gap_cm-1": 65, "branch_groups": [{"branches": 76, "range_cm-1": [0, 536], "kinetic_energy_percent": {"O": 56, "Na": 16, "Ti": 15, "As": 13}}, {"branches": 12, "range_cm-1": [601, 821], "kinetic_energy_percent": {"O": 82, "As": 14}}, {"branches": 4, "range_cm-1": [855, 887], "kinetic_energy_percent": {"O": 96}}, {"branches": 4, "range_cm-1": [904, 956], "kinetic_energy_percent": {"O": 85}}], "zero_point_energy_meV_per_atom": 72.1, "vibrational_free_energy_meV_per_atom": {"50 K": 72, "100 K": 71, "200 K": 62, "298 K": 46, "600 K": -38, "1000 K": -204}, "vibrational_entropy_J_per_K_mol_atoms": {"50 K": 1.1, "100 K": 4.5, "200 K": 12.3, "298 K": 19.0, "600 K": 33.5, "1000 K": 45.5}, "isochoric_heat_capacity_J_per_K_mol_atoms": {"50 K": 2.7, "100 K": 7.8, "200 K": 14.7, "298 K": 18.4, "600 K": 22.7, "1000 K": 24.1}, "isochoric_specific_heat_at_298_K_J_per_g_K": 0.653, "mean_on_site_force_constant_N_per_m": {"Na": 47, "Ti": 371, "As": 774, "O": 260}, "rms_displacement_along_one_axis_at_298_K_Å": {"Na": 0.133, "Ti": 0.071, "As": 0.066, "O": 0.092}, "rms_displacement_along_one_axis_at_0_K_Å": {"Na": 0.071, "Ti": 0.04, "As": 0.034, "O": 0.059}, "rms_displacement_by_axis_at_298_K_Å": {"Na": {"a": 0.129, "b": 0.094, "c": 0.177}, "Ti": {"a": 0.075, "b": 0.072, "c": 0.065}, "As": {"a": 0.066, "b": 0.063, "c": 0.071}, "O": {"a": 0.09, "b": 0.09, "c": 0.094}}}, "ground_state": {"method": "r²SCAN", "program": "dft", "energy_above_hull_meV_per_atom": 0, "magnetic_order": "none"}, "notes_on_the_results": {"notes": ["The optical frequencies at Γ are without the shift of the longitudinal modes, which takes none above the highest.", "The zone's boundary is listed only where a wave doubles the cell. The softest mode there has 34% of its kinetic energy on O, 25% on As, 22% on Na and 19% on Ti, and moves the atoms mostly along c. Na moves furthest."]}, "run_times": {"this_property": ["r²SCAN single point (32 atoms, 32 k-points): 42 s on 4 vCPUs (Intel Xeon).", "r²SCAN single point, 216 runs: from 7 s (32 atoms, 32 k-points) to 59 s (64 atoms, 16 k-points) on 16 vCPUs, summing to 88 min.", "r²SCAN DFPT permittivity and Born charges with their ground state (32 atoms, 24 k-points, further k-points of its own for the field's response): 66 s on 16 vCPUs (Intel Xeon).", "phonopy, phonon spectrum and thermal properties from given force constants (32 atoms): 10 s on 4 vCPUs (AMD EPYC).", "phonopy, phonon density of states from given force constants (32 atoms): 5 s on 4 vCPUs (AMD EPYC).", "phonopy, phonon dispersion from given force constants (32 atoms): 2 s on 4 vCPUs (AMD EPYC).", "Together these used 24 vCPU-hours."]}}